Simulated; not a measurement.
{"formula": "MgPtGe", "space_group": "F-43m", "property": "band gap", "method": {"name": "HSE06, without phonons or spin–orbit coupling", "program": "dft", "known_error": "In our tests HSE06 closed several narrow gaps, of up to 0.3 eV, and an optical one of 0.75 eV. A zero can also be false where the real crystal has a lower symmetry."}, "caution": "The crystal's structure or ground state is in some doubt; see the notes after the results.", "values": {"band_gap_eV": 0.0, "band_gap_with_spin_orbit_eV": null}, "structure": {"cell": {"a": 6.039}, "sites": [["Mg", "4a", 0, 0, 0], ["Pt", "4c", 0.25, 0.25, 0.25], ["Ge", "4b", 0.5, 0.5, 0.5]], "relaxed_in": "r²SCAN", "starting_structure": "a calculated one from the Open Quantum Materials Database"}, "ground_state": {"method": "r²SCAN", "program": "dft", "energy_above_hull_meV_per_atom": 37, "band_gap_eV": 0.0, "band_gap_with_spin_orbit_eV": 0.0, "magnetic_order": "none"}, "notes_on_the_results": {"notes": ["HSE06 with spin–orbit coupling wasn't run, since so plain a metal would have no gap with it either.", "The remaining notes are on the crystal's structure and ground state.", "The crystal lies 37 meV per atom above another structure of this formula, one from our own calculations in space group P-62c."]}, "run_times": {"this_property": ["HSE06 single point with band energies (3 atoms, 7×7×7 k-mesh, bands at 4 k-points): 14 s on 16 vCPUs (AMD EPYC)."]}}